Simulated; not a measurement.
{"series": "A free film of a compound in the phase rutile (P4₂/mnm) with (101) faces, 2 layers of cations thick, at its crystal's own lattice, bare", "what_changes": "the compound", "about": "These values are gathered from the members' own records, and the series may have further members that aren't given here. A pair of members is compared in the methods that have both. The methods disagree on it if two put it in opposite orders, each by more than any stated margin, and it's otherwise too close to tell if one is within that margin. Signs are counted likewise. A percentage is null where the mean size is within the margin. Agreement between methods doesn't show that they're right.", "quantities": [{"quantity": "the mean surface energy of its two faces, in J/m²", "methods_and_checks": ["Single points, in VASP unless another code is named, on r²SCAN+rVV10 structures that the learned potential PET-MAD searched, at 0 K with static nuclei. One-shot HSE06 is HSE06's energy and levels on r²SCAN+rVV10's orbitals, without self-consistency. r²SCAN+rVV10's bare surface energies, as means over Wulff shapes, against 17 measured on oxides, nearly all by calorimetry on powders: 28% off on average (our mark is 25%), and 7 are too large in size; the changes between them are 79% off (mark 50%), and 37 of 49 go the right way. This missed our marks. The measurements disagree too: monoclinic ZrO2 has 3.45 J/m² by its heat of solution (Radha et al., 2009), and 1.93 by that of adsorbing water (Drazin and Castro, 2015). r²SCAN+rVV10's shifts of the outer atoms, against 18 from diffraction on TiO2, Al2O3, MgO and ZnO: 64% off on average (our mark is 40%), and 12 are too large in size; 16 of 18 have the right sign. This missed our marks. A search with twice the effort, from another seed, found a lower form, by over 0.02 J/m², in 0 of 40 bare films that keep their phase. The largest gain was 0.00 J/m², or 0% of their mean surface energy. The records give the forms so found, but a film with no such start may have missed as much."], "members": [{"member": "TiO2", "note": "A film that we count as having left this phase is 0.14 J/m² lower in r²SCAN+rVV10. Any faces with which it leaves its phase are passed over, so its faces needn't be those that it has at other thicknesses.", "r²SCAN+rVV10": 1.306, "r²SCAN": 1.1, "PBEsol": 0.993, "LDA": 1.227, "one-shot HSE06": 0.958, "HSE06": 0.969}, {"member": "SnO2", "r²SCAN+rVV10": 1.807, "r²SCAN": 1.613, "PBEsol": 1.445, "LDA": 1.684, "one-shot HSE06": 1.52, "HSE06": 1.504}, {"member": "GeO2", "note": "It has left its phase, as it was cut."}], "agreement": {"margin": 0.02, "all methods": {"on_each_member's_sign": {"agree": 2, "disagree": 0}, "on_each_pair's_order": {"agree": 1, "disagree": 0}}, "r²SCAN against r²SCAN+rVV10": {"on_each_member's_sign": {"agree": 2, "disagree": 0}, "on_each_pair's_order": {"agree": 1, "disagree": 0}, "mean_difference": -0.2, "mean_absolute_difference_as_percent_of_the_mean_size": 12.8, "mean_absolute_difference_in_changes_between_members_as_percent_of_their_mean_size": 2.4}, "PBEsol against r²SCAN+rVV10": {"on_each_member's_sign": {"agree": 2, "disagree": 0}, "on_each_pair's_order": {"agree": 1, "disagree": 0}, "mean_difference": -0.337, "mean_absolute_difference_as_percent_of_the_mean_size": 21.7, "mean_absolute_difference_in_changes_between_members_as_percent_of_their_mean_size": 9.8}, "LDA against r²SCAN+rVV10": {"on_each_member's_sign": {"agree": 2, "disagree": 0}, "on_each_pair's_order": {"agree": 1, "disagree": 0}, "mean_difference": -0.101, "mean_absolute_difference_as_percent_of_the_mean_size": 6.5, "mean_absolute_difference_in_changes_between_members_as_percent_of_their_mean_size": 8.8}, "one-shot HSE06 against r²SCAN+rVV10": {"on_each_member's_sign": {"agree": 2, "disagree": 0}, "on_each_pair's_order": {"agree": 1, "disagree": 0}, "mean_difference": -0.318, "mean_absolute_difference_as_percent_of_the_mean_size": 20.4, "mean_absolute_difference_in_changes_between_members_as_percent_of_their_mean_size": 12.2}, "HSE06 against r²SCAN+rVV10": {"on_each_member's_sign": {"agree": 2, "disagree": 0}, "on_each_pair's_order": {"agree": 1, "disagree": 0}, "mean_difference": -0.32, "mean_absolute_difference_as_percent_of_the_mean_size": 20.6, "mean_absolute_difference_in_changes_between_members_as_percent_of_their_mean_size": 6.8}}}, {"quantity": "the film's energy over the compound's usual crystal, in meV per cation", "methods_and_checks": ["Single points, in VASP unless another code is named, on r²SCAN+rVV10 structures that the learned potential PET-MAD searched, at 0 K with static nuclei. One-shot HSE06 is HSE06's energy and levels on r²SCAN+rVV10's orbitals, without self-consistency. r²SCAN+rVV10's bare surface energies, as means over Wulff shapes, against 17 measured on oxides, nearly all by calorimetry on powders: 28% off on average (our mark is 25%), and 7 are too large in size; the changes between them are 79% off (mark 50%), and 37 of 49 go the right way. This missed our marks. The measurements disagree too: monoclinic ZrO2 has 3.45 J/m² by its heat of solution (Radha et al., 2009), and 1.93 by that of adsorbing water (Drazin and Castro, 2015). r²SCAN+rVV10's shifts of the outer atoms, against 18 from diffraction on TiO2, Al2O3, MgO and ZnO: 64% off on average (our mark is 40%), and 12 are too large in size; 16 of 18 have the right sign. This missed our marks. A search with twice the effort, from another seed, found a lower form, by over 0.02 J/m², in 0 of 40 bare films that keep their phase. The largest gain was 0.00 J/m², or 0% of their mean surface energy. The records give the forms so found, but a film with no such start may have missed as much."], "members": [{"member": "TiO2", "note": "A film that we count as having left this phase is 0.14 J/m² lower in r²SCAN+rVV10. Any faces with which it leaves its phase are passed over, so its faces needn't be those that it has at other thicknesses.", "r²SCAN+rVV10": 1018.3, "r²SCAN": 857.6, "PBEsol": 774.4, "LDA": 956.8, "one-shot HSE06": 747.0, "HSE06": 755.5}, {"member": "SnO2", "r²SCAN+rVV10": 1532.8, "r²SCAN": 1368.1, "PBEsol": 1225.8, "LDA": 1429.0, "one-shot HSE06": 1289.2, "HSE06": 1276.1}, {"member": "GeO2", "note": "It has left its phase, as it was cut.", "r²SCAN+rVV10": 1045.7, "r²SCAN": 865.4, "PBEsol": 756.4, "LDA": 972.7, "one-shot HSE06": 667.1, "HSE06": 664.4}], "agreement": {"margin": 3.0, "all methods": {"on_each_member's_sign": {"agree": 3, "disagree": 0}, "on_each_pair's_order": {"agree": 2, "disagree": 1}}, "r²SCAN against r²SCAN+rVV10": {"on_each_member's_sign": {"agree": 3, "disagree": 0}, "on_each_pair's_order": {"agree": 3, "disagree": 0}, "mean_difference": -169.0, "mean_absolute_difference_as_percent_of_the_mean_size": 14.1, "mean_absolute_difference_in_changes_between_members_as_percent_of_their_mean_size": 3.8}, "PBEsol against r²SCAN+rVV10": {"on_each_member's_sign": {"agree": 3, "disagree": 0}, "on_each_pair's_order": {"agree": 2, "disagree": 1}, "mean_difference": -280.0, "mean_absolute_difference_as_percent_of_the_mean_size": 23.4, "mean_absolute_difference_in_changes_between_members_as_percent_of_their_mean_size": 12.3}, "LDA against r²SCAN+rVV10": {"on_each_member's_sign": {"agree": 3, "disagree": 0}, "on_each_pair's_order": {"agree": 3, "disagree": 0}, "mean_difference": -79.4, "mean_absolute_difference_as_percent_of_the_mean_size": 6.6, "mean_absolute_difference_in_changes_between_members_as_percent_of_their_mean_size": 8.2}, "one-shot HSE06 against r²SCAN+rVV10": {"on_each_member's_sign": {"agree": 3, "disagree": 0}, "on_each_pair's_order": {"agree": 2, "disagree": 1}, "mean_difference": -298.0, "mean_absolute_difference_as_percent_of_the_mean_size": 24.8, "mean_absolute_difference_in_changes_between_members_as_percent_of_their_mean_size": 26.2}, "HSE06 against r²SCAN+rVV10": {"on_each_member's_sign": {"agree": 3, "disagree": 0}, "on_each_pair's_order": {"agree": 2, "disagree": 1}, "mean_difference": -300.0, "mean_absolute_difference_as_percent_of_the_mean_size": 25.0, "mean_absolute_difference_in_changes_between_members_as_percent_of_their_mean_size": 24.2}}}, {"quantity": "the film's gap, in eV", "methods_and_checks": ["Single points, in VASP unless another code is named, on r²SCAN+rVV10 structures that the learned potential PET-MAD searched, at 0 K with static nuclei. One-shot HSE06 is HSE06's energy and levels on r²SCAN+rVV10's orbitals, without self-consistency. The crystals' ionisation energies in HSE06, one-shot or self-consistent, against 9 from photoemission on oxides and GaN: 7% off on average (our mark is 10%), and 3 are too large in size; the changes between them are 71% off (mark 50%), and 24 of 27 go the right way. This missed our marks. A search with twice the effort, from another seed, found a lower form, by over 0.02 J/m², in 0 of 40 bare films that keep their phase. The largest gain was 0.00 J/m², or 0% of their mean surface energy. The records give the forms so found, but a film with no such start may have missed as much. One-shot gaps are wider than self-consistent ones by 10% in TiO2, 32% in CeO2, and within 5% of them in our other compounds that had both."], "members": [{"member": "TiO2", "note": "A film that we count as having left this phase is 0.14 J/m² lower in r²SCAN+rVV10. Any faces with which it leaves its phase are passed over, so its faces needn't be those that it has at other thicknesses.", "r²SCAN+rVV10": 2.86, "one-shot HSE06": 4.44, "HSE06": 4.05}, {"member": "SnO2", "r²SCAN+rVV10": 1.46, "one-shot HSE06": 2.47, "HSE06": 2.48}, {"member": "GeO2", "note": "It has left its phase, as it was cut.", "r²SCAN+rVV10": 4.02, "one-shot HSE06": 5.23, "HSE06": 5.26}], "agreement": {"margin": 0.05, "all methods": {"on_each_member's_sign": {"agree": 3, "disagree": 0}, "on_each_pair's_order": {"agree": 3, "disagree": 0}}, "one-shot HSE06 against r²SCAN+rVV10": {"on_each_member's_sign": {"agree": 3, "disagree": 0}, "on_each_pair's_order": {"agree": 3, "disagree": 0}, "mean_difference": 1.27, "mean_absolute_difference_as_percent_of_the_mean_size": 45.6, "mean_absolute_difference_in_changes_between_members_as_percent_of_their_mean_size": 22.3}, "HSE06 against r²SCAN+rVV10": {"on_each_member's_sign": {"agree": 3, "disagree": 0}, "on_each_pair's_order": {"agree": 3, "disagree": 0}, "mean_difference": 1.15, "mean_absolute_difference_as_percent_of_the_mean_size": 41.4, "mean_absolute_difference_in_changes_between_members_as_percent_of_their_mean_size": 8.6}}}, {"quantity": "the crystal's ionisation energy through the film's faces, as their mean, in eV", "methods_and_checks": ["Single points, in VASP unless another code is named, on r²SCAN+rVV10 structures that the learned potential PET-MAD searched, at 0 K with static nuclei. One-shot HSE06 is HSE06's energy and levels on r²SCAN+rVV10's orbitals, without self-consistency. The crystals' ionisation energies in HSE06, one-shot or self-consistent, against 9 from photoemission on oxides and GaN: 7% off on average (our mark is 10%), and 3 are too large in size; the changes between them are 71% off (mark 50%), and 24 of 27 go the right way. This missed our marks. A search with twice the effort, from another seed, found a lower form, by over 0.02 J/m², in 0 of 40 bare films that keep their phase. The largest gain was 0.00 J/m², or 0% of their mean surface energy. The records give the forms so found, but a film with no such start may have missed as much. One-shot gaps are wider than self-consistent ones by 10% in TiO2, 32% in CeO2, and within 5% of them in our other compounds that had both."], "members": [{"member": "TiO2", "note": "A film that we count as having left this phase is 0.14 J/m² lower in r²SCAN+rVV10. Any faces with which it leaves its phase are passed over, so its faces needn't be those that it has at other thicknesses.", "r²SCAN+rVV10": 6.55, "one-shot HSE06": 7.23, "HSE06": 7.2}, {"member": "SnO2", "r²SCAN+rVV10": 7.93, "one-shot HSE06": 8.78, "HSE06": 8.79}, {"member": "GeO2", "note": "It has left its phase, as it was cut."}], "agreement": {"margin": 0.05, "all methods": {"on_each_member's_sign": {"agree": 2, "disagree": 0}, "on_each_pair's_order": {"agree": 1, "disagree": 0}}, "one-shot HSE06 against r²SCAN+rVV10": {"on_each_member's_sign": {"agree": 2, "disagree": 0}, "on_each_pair's_order": {"agree": 1, "disagree": 0}, "mean_difference": 0.765, "mean_absolute_difference_as_percent_of_the_mean_size": 10.6, "mean_absolute_difference_in_changes_between_members_as_percent_of_their_mean_size": 12.3}, "HSE06 against r²SCAN+rVV10": {"on_each_member's_sign": {"agree": 2, "disagree": 0}, "on_each_pair's_order": {"agree": 1, "disagree": 0}, "mean_difference": 0.755, "mean_absolute_difference_as_percent_of_the_mean_size": 10.4, "mean_absolute_difference_in_changes_between_members_as_percent_of_their_mean_size": 15.2}}}, {"quantity": "the mean surface stress, in N/m", "methods_and_checks": ["Single points, in VASP unless another code is named, on r²SCAN+rVV10 structures that the learned potential PET-MAD searched, at 0 K with static nuclei. One-shot HSE06 is HSE06's energy and levels on r²SCAN+rVV10's orbitals, without self-consistency. It hasn't been checked against measurements. A search with twice the effort, from another seed, found a lower form, by over 0.02 J/m², in 0 of 40 bare films that keep their phase. The largest gain was 0.00 J/m², or 0% of their mean surface energy. The records give the forms so found, but a film with no such start may have missed as much."], "members": [{"member": "TiO2", "note": "A film that we count as having left this phase is 0.14 J/m² lower in r²SCAN+rVV10. Any faces with which it leaves its phase are passed over, so its faces needn't be those that it has at other thicknesses.", "r²SCAN+rVV10": 0.02}, {"member": "SnO2", "r²SCAN+rVV10": 2.48}, {"member": "GeO2", "note": "It has left its phase, as it was cut."}]}]}